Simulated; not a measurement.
{"formula": "SrAgAuZn", "space_group": "R3m", "property": "Mössbauer parameters", "of": {"nucleus": "197Au"}, "method": {"name": "r²SCAN", "program": "dft", "known_error": "Those of linear gold(I) were 11 to 38% too small, and those of square-planar gold(III) up to 1.9 mm/s off, most of all where the measured one is near zero."}, "notes": ["Spin–orbit coupling is left out, which can move the gradients at and beside Au. In our tests it moved some heavy elements' by next to nothing, and Bi's in Bi₂Se₃ by over half.", "The line was fitted to shifts from −1.47 to +2.45 mm/s, so one outside that range may be further off."], "structure": {"cell": {"a": 4.544, "c": 15.947}, "sites": [["Sr", "3a", 0, 0, 0], ["Ag", "3a", 0, 0, 0.2012], ["Au", "3a", 0, 0, 0.796], ["Zn", "3a", 0, 0, 0.4926]], "relaxed_in": "r²SCAN", "starting_structure": "a calculated one from the Alexandria database"}, "values": {"sites": {"Au": {"isomer_shift_mm_per_s": null, "quadrupole_splitting_mm_per_s": 2.53, "Vzz_1e21_V_per_m2": 23.8, "asymmetry": 0, "Vzz_axis": "along c"}}}, "ground_state": {"method": "r²SCAN", "program": "dft", "energy_above_hull_meV_per_atom": 47, "magnetic_order": "none"}, "notes_on_the_results": {"notes": ["The parameters are for atoms at rest. Velocities are for the γ ray of 77.3 keV. The splitting has the sign of eQVzz, for the ground level's tabulated quadrupole moment Q of +547 mb (Stone, IAEA, INDC(NDS)-0833, 2021).", "At Au the isomer shift comes out as +4.88 mm/s.", "By Löwdin's projections in the DFT code, Au's d orbitals hold 9.75 electrons, and dxy + dx²−y² − (dxz + dyz)/2 − dz² is −0.01, with z along the axis of Vzz. These counts move charge from anions to cations, so they compare only between sites with like neighbours, and to about 0.03 electron. A positive imbalance makes Vzz more positive, but uneven p orbitals, which aren't counted, often outweigh it.", "The isomer shift is against a source in Pt, from the density at the nucleus by a straight line that is fitted to the measured shifts of 12 sites. It misses those by nearly a fifth of their range, so the shift isn't given as a value."]}, "run_times": {"this_property": ["r²SCAN single point with electric field gradients (4 atoms, 12,348 k-points): 4.2 min on 4 vCPUs (Intel Xeon).", "r²SCAN single point with electric field gradients on a coarser k-mesh as a check (4 atoms, 5,324 k-points): 63 s on 4 vCPUs (Intel Xeon).", "r²SCAN single point (4 atoms, 2,560 k-points): 62 s on 4 vCPUs (Intel Xeon).", "Together these used 25 vCPU-minutes."]}}